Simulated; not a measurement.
{"formula": "Y3Fe5O12", "space_group": "Ia-3d", "property": "infrared spectrum", "method": {"name": "r²SCAN+U (U = 2.5 eV on Fe), from the harmonic vibrations at Γ and the Born charges, with those charges from Berry phases, and with the electronic permittivity in HSE06", "program": "dft", "known_error": "In our tests of r²SCAN on 200 measured infrared and Raman lines of 41 crystals, half of the frequencies were within 1.6% and nine in ten within 7%, soft ones worst, but no intensity was compared with a measurement; none of those tests was on a magnet."}, "notes": ["In our tests HSE06's electronic permittivity was 5% below the measured one in MnO, and 7 to 25% below PBEsol+U's in four oxides.", "By symmetry, the optical modes are 3A1g + 8Eg + 14T2g, seen in Raman spectra alone; 17T1u, seen in infrared spectra alone; and 5A1u + 5A2g + 5A2u + 10Eu + 14T1g + 16T2u, seen in neither.", "Only a few kinds of bond are examined in naming a mode's motion, so it may also stretch others.", "The lines are at their harmonic, transverse frequencies. Stability away from Γ wasn't calculated. Intensities are areas, averaged over directions and for a mole of the formula as it's written. A relative one has the largest as 100, and is null where symmetry forbids the line. Only the main shares of the kinetic energy are given.", "The remaining notes are on the crystal's structure and ground state.", "In our tests on oxides, the gap in r²SCAN with a U missed measured ones by 0.5 eV on average, and was about as often too wide as too narrow.", "r²SCAN+U can choose the wrong magnetic order, or give one to a crystal that really has none."], "caution": "Some of these results are doubtful; see the notes after them.", "structure": {"cell": {"a": 12.393}, "sites": [["Y", "24c", 0.125, 0, 0.25], ["Fe", "16a", 0, 0, 0], ["Fe", "24d", 0.375, 0, 0.25], ["O", "96h", 0.0268, 0.0569, 0.6507]], "relaxed_in": "r²SCAN+U (U = 2.5 eV on Fe)", "starting_structure": "a measured one from the Crystallography Open Database"}, "values": {"infrared_active_lines": 17, "strongest_line_cm-1": 306, "its_intensity_km_per_mol": 4236, "total_intensity_km_per_mol": 17256, "highest_polar_longitudinal_frequency_cm-1": 715, "lines": [{"frequency_cm-1": 98, "symmetry": "T1u", "relative_intensity": 0, "raman_active": false, "kinetic_energy": "Y 66%, Fe 19%"}, {"frequency_cm-1": 106, "symmetry": "T1u", "relative_intensity": 2, "raman_active": false, "kinetic_energy": "Fe 69%, O 23%"}, {"frequency_cm-1": 107, "symmetry": "T2u", "relative_intensity": null, "raman_active": false, "kinetic_energy": "Y 54%, Fe 36%"}, {"frequency_cm-1": 125, "symmetry": "T1g", "relative_intensity": null, "raman_active": false, "kinetic_energy": "Y 92%"}, {"frequency_cm-1": 127, "symmetry": "T1g", "relative_intensity": null, "raman_active": false, "kinetic_energy": "Y 71%, Fe 18%"}, {"frequency_cm-1": 127, "symmetry": "T2g", "relative_intensity": null, "raman_active": true, "kinetic_energy": "Y 79%"}, {"frequency_cm-1": 131, "symmetry": "Eg", "relative_intensity": null, "raman_active": true, "kinetic_energy": "Y 57%, Fe 28%"}, {"frequency_cm-1": 133, "symmetry": "T2u", "relative_intensity": null, "raman_active": false, "kinetic_energy": "Fe 54%, Y 36%"}, {"frequency_cm-1": 136, "symmetry": "A2u", "relative_intensity": null, "raman_active": false, "kinetic_energy": "Y 40%, O 33%, Fe 26%"}, {"frequency_cm-1": 140, "symmetry": "T1u", "relative_intensity": 7, "raman_active": false, "kinetic_energy": "Y 79%, Fe 16%"}, {"frequency_cm-1": 142, "symmetry": "A2g", "relative_intensity": null, "raman_active": false, "kinetic_energy": "Y 66%, Fe 19%"}, {"frequency_cm-1": 149, "symmetry": "T2u", "relative_intensity": null, "raman_active": false, "kinetic_energy": "Fe 50%, Y 39%"}, {"frequency_cm-1": 154, "symmetry": "T1u", "relative_intensity": 0, "raman_active": false, "kinetic_energy": "Fe 52%, Y 29%, O 19%"}, {"frequency_cm-1": 157, "symmetry": "Eu", "relative_intensity": null, "raman_active": false, "kinetic_energy": "Fe 66%, O 20%"}, {"frequency_cm-1": 159, "symmetry": "T1g", "relative_intensity": null, "raman_active": false, "kinetic_energy": "Fe 68%, O 20%"}, {"frequency_cm-1": 167, "symmetry": "T2g", "relative_intensity": null, "raman_active": true, "kinetic_energy": "Fe 55%, O 34%"}, {"frequency_cm-1": 169, "symmetry": "T2u", "relative_intensity": null, "raman_active": false, "kinetic_energy": "Fe 63%, Y 27%"}, {"frequency_cm-1": 175, "symmetry": "T2g", "relative_intensity": null, "raman_active": true, "kinetic_energy": "Fe 58%, O 25%, Y 17%"}, {"frequency_cm-1": 185, "symmetry": "Eu", "relative_intensity": null, "raman_active": false, "kinetic_energy": "Fe 48%, Y 45%"}, {"frequency_cm-1": 187, "symmetry": "T1g", "relative_intensity": null, "raman_active": false, "kinetic_energy": "Fe 46%, O 29%, Y 25%"}, {"frequency_cm-1": 190, "symmetry": "T2g", "relative_intensity": null, "raman_active": true, "kinetic_energy": "Y 78%"}, {"frequency_cm-1": 209, "symmetry": "T1u", "relative_intensity": 2, "raman_active": false, "kinetic_energy": "Fe 78%"}, {"frequency_cm-1": 221, "symmetry": "T1g", "relative_intensity": null, "raman_active": false, "kinetic_energy": "Y 83%"}, {"frequency_cm-1": 222, "symmetry": "A1u", "relative_intensity": null, "raman_active": false, "kinetic_energy": "Fe 86%"}, {"frequency_cm-1": 224, "symmetry": "T1u", "relative_intensity": 22, "raman_active": false, "kinetic_energy": "O 36%, Fe 34%, Y 29%"}, {"frequency_cm-1": 224, "symmetry": "A2u", "relative_intensity": null, "raman_active": false, "kinetic_energy": "O 52%, Y 45%"}, {"frequency_cm-1": 232, "symmetry": "T2u", "relative_intensity": null, "raman_active": false, "kinetic_energy": "O 44%, Fe 43%"}, {"frequency_cm-1": 233, "symmetry": "T2g", "relative_intensity": null, "raman_active": true, "kinetic_energy": "O 66%, Fe 26%"}, {"frequency_cm-1": 239, "symmetry": "T2u", "relative_intensity": null, "raman_active": false, "kinetic_energy": "Fe 65%, O 28%"}, {"frequency_cm-1": 243, "symmetry": "Eu", "relative_intensity": null, "raman_active": false, "kinetic_energy": "Fe 49%, Y 30%, O 21%"}, {"frequency_cm-1": 257, "symmetry": "T1u", "relative_intensity": 8, "raman_active": false, "kinetic_energy": "Fe 67%, O 26%"}, {"frequency_cm-1": 260, "symmetry": "T1g", "relative_intensity": null, "raman_active": false, "kinetic_energy": "O 93%"}, {"frequency_cm-1": 261, "symmetry": "T2u", "relative_intensity": null, "raman_active": false, "kinetic_energy": "Fe 57%, O 29%"}, {"frequency_cm-1": 271, "symmetry": "Eu", "relative_intensity": null, "raman_active": false, "kinetic_energy": "Fe 52%, O 41%"}, {"frequency_cm-1": 272, "symmetry": "Eg", "relative_intensity": null, "raman_active": true, "kinetic_energy": "O 76%, Y 17%"}, {"frequency_cm-1": 272, "symmetry": "T2g", "relative_intensity": null, "raman_active": true, "kinetic_energy": "O 52%, Fe 46%"}, {"frequency_cm-1": 274, "symmetry": "A1u", "relative_intensity": null, "raman_active": false, "kinetic_energy": "Fe 74%, O 26%"}, {"frequency_cm-1": 281, "symmetry": "A2g", "relative_intensity": null, "raman_active": false, "kinetic_energy": "O 82%, Y 16%"}, {"frequency_cm-1": 285, "symmetry": "T1g", "relative_intensity": null, "raman_active": false, "kinetic_energy": "O 83%"}, {"frequency_cm-1": 286, "symmetry": "T1u", "relative_intensity": 12, "raman_active": false, "kinetic_energy": "O 66%, Fe 28%"}, {"frequency_cm-1": 287, "symmetry": "T2u", "relative_intensity": null, "raman_active": false, "kinetic_energy": "O 81%"}, {"frequency_cm-1": 289, "symmetry": "Eg", "relative_intensity": null, "raman_active": true, "kinetic_energy": "O 57%, Fe 22%, Y 21%"}, {"frequency_cm-1": 295, "symmetry": "T1u", "relative_intensity": 7, "raman_active": false, "kinetic_energy": "O 86%"}, {"frequency_cm-1": 305, "symmetry": "A2g", "relative_intensity": null, "raman_active": false, "kinetic_energy": "Fe 52%, O 31%, Y 17%"}, {"frequency_cm-1": 306, "symmetry": "T1u", "relative_intensity": 100, "raman_active": false, "kinetic_energy": "O 50%, Fe 33%, Y 17%"}, {"frequency_cm-1": 308, "symmetry": "A2u", "relative_intensity": null, "raman_active": false, "kinetic_energy": "O 81%"}, {"frequency_cm-1": 312, "symmetry": "T1g", "relative_intensity": null, "raman_active": false, "kinetic_energy": "O 94%"}, {"frequency_cm-1": 314, "symmetry": "Eu", "relative_intensity": null, "raman_active": false, "kinetic_energy": "O 75%, Fe 25%", "motion": "stretches Fe–O"}, {"frequency_cm-1": 319, "symmetry": "T2u", "relative_intensity": null, "raman_active": false, "kinetic_energy": "O 61%, Fe 38%"}, {"frequency_cm-1": 320, "symmetry": "A2u", "relative_intensity": null, "raman_active": false, "kinetic_energy": "Fe 63%, O 35%", "motion": "stretches Fe–O"}, {"frequency_cm-1": 321, "symmetry": "T2g", "relative_intensity": null, "raman_active": true, "kinetic_energy": "O 81%, Fe 19%"}, {"frequency_cm-1": 323, "symmetry": "T1u", "relative_intensity": 53, "raman_active": false, "kinetic_energy": "O 76%, Fe 23%", "motion": "stretches Fe–O"}, {"frequency_cm-1": 335, "symmetry": "A1g", "relative_intensity": null, "raman_active": true, "kinetic_energy": "O 100%"}, {"frequency_cm-1": 340, "symmetry": "Eg", "relative_intensity": null, "raman_active": true, "kinetic_energy": "O 95%"}, {"frequency_cm-1": 350, "symmetry": "T1u", "relative_intensity": 38, "raman_active": false, "kinetic_energy": "O 50%, Fe 46%", "motion": "stretches Fe–O"}, {"frequency_cm-1": 354, "symmetry": "T1g", "relative_intensity": null, "raman_active": false, "kinetic_energy": "O 95%"}, {"frequency_cm-1": 359, "symmetry": "Eu", "relative_intensity": null, "raman_active": false, "kinetic_energy": "O 83%, Fe 16%"}, {"frequency_cm-1": 364, "symmetry": "T2u", "relative_intensity": null, "raman_active": false, "kinetic_energy": "O 83%, Fe 17%"}, {"frequency_cm-1": 365, "symmetry": "A1u", "relative_intensity": null, "raman_active": false, "kinetic_energy": "O 95%"}, {"frequency_cm-1": 376, "symmetry": "T2g", "relative_intensity": null, "raman_active": true, "kinetic_energy": "O 94%"}, {"frequency_cm-1": 376, "symmetry": "T1u", "relative_intensity": 0, "raman_active": false, "kinetic_energy": "O 79%, Fe 17%"}, {"frequency_cm-1": 387, "symmetry": "T1g", "relative_intensity": null, "raman_active": false, "kinetic_energy": "O 99%"}, {"frequency_cm-1": 390, "symmetry": "T2g", "relative_intensity": null, "raman_active": true, "kinetic_energy": "O 93%"}, {"frequency_cm-1": 406, "symmetry": "A2g", "relative_intensity": null, "raman_active": false, "kinetic_energy": "O 87%"}, {"frequency_cm-1": 412, "symmetry": "Eg", "relative_intensity": null, "raman_active": true, "kinetic_energy": "O 80%, Fe 19%"}, {"frequency_cm-1": 420, "symmetry": "T2u", "relative_intensity": null, "raman_active": false, "kinetic_energy": "O 95%"}, {"frequency_cm-1": 433, "symmetry": "Eu", "relative_intensity": null, "raman_active": false, "kinetic_energy": "O 96%"}, {"frequency_cm-1": 434, "symmetry": "T1g", "relative_intensity": null, "raman_active": false, "kinetic_energy": "O 92%"}, {"frequency_cm-1": 440, "symmetry": "T2g", "relative_intensity": null, "raman_active": true, "kinetic_energy": "O 98%"}, {"frequency_cm-1": 446, "symmetry": "T1u", "relative_intensity": 0, "raman_active": false, "kinetic_energy": "O 84%", "motion": "stretches Fe–O"}, {"frequency_cm-1": 447, "symmetry": "T2u", "relative_intensity": null, "raman_active": false, "kinetic_energy": "O 89%"}, {"frequency_cm-1": 455, "symmetry": "Eg", "relative_intensity": null, "raman_active": true, "kinetic_energy": "O 98%"}, {"frequency_cm-1": 468, "symmetry": "T2u", "relative_intensity": null, "raman_active": false, "kinetic_energy": "O 86%", "motion": "stretches Fe–O"}, {"frequency_cm-1": 494, "symmetry": "Eu", "relative_intensity": null, "raman_active": false, "kinetic_energy": "O 82%"}, {"frequency_cm-1": 500, "symmetry": "T2g", "relative_intensity": null, "raman_active": true, "kinetic_energy": "O 90%"}, {"frequency_cm-1": 505, "symmetry": "A1g", "relative_intensity": null, "raman_active": true, "kinetic_energy": "O 100%"}, {"frequency_cm-1": 514, "symmetry": "A1u", "relative_intensity": null, "raman_active": false, "kinetic_energy": "O 84%, Fe 16%", "motion": "stretches Fe–O"}, {"frequency_cm-1": 564, "symmetry": "T1u", "relative_intensity": 53, "raman_active": false, "kinetic_energy": "O 82%, Fe 18%", "motion": "stretches Fe–O"}, {"frequency_cm-1": 567, "symmetry": "T1g", "relative_intensity": null, "raman_active": false, "kinetic_energy": "O 82%, Fe 18%", "motion": "stretches Fe–O"}, {"frequency_cm-1": 581, "symmetry": "T2u", "relative_intensity": null, "raman_active": false, "kinetic_energy": "O 83%, Fe 17%", "motion": "stretches Fe–O"}, {"frequency_cm-1": 586, "symmetry": "T2g", "relative_intensity": null, "raman_active": true, "kinetic_energy": "O 84%, Fe 16%", "motion": "stretches Fe–O"}, {"frequency_cm-1": 590, "symmetry": "T2g", "relative_intensity": null, "raman_active": true, "kinetic_energy": "O 80%, Fe 20%", "motion": "stretches Fe–O"}, {"frequency_cm-1": 590, "symmetry": "T1u", "relative_intensity": 95, "raman_active": false, "kinetic_energy": "O 81%, Fe 19%", "motion": "stretches Fe–O"}, {"frequency_cm-1": 604, "symmetry": "Eu", "relative_intensity": null, "raman_active": false, "kinetic_energy": "O 78%, Fe 22%", "motion": "stretches Fe–O"}, {"frequency_cm-1": 623, "symmetry": "Eg", "relative_intensity": null, "raman_active": true, "kinetic_energy": "O 79%, Fe 21%", "motion": "stretches Fe–O"}, {"frequency_cm-1": 636, "symmetry": "T2u", "relative_intensity": null, "raman_active": false, "kinetic_energy": "O 84%", "motion": "stretches Fe–O"}, {"frequency_cm-1": 651, "symmetry": "T1u", "relative_intensity": 6, "raman_active": false, "kinetic_energy": "O 85%", "motion": "stretches Fe–O"}, {"frequency_cm-1": 658, "symmetry": "T1g", "relative_intensity": null, "raman_active": false, "kinetic_energy": "O 90%", "motion": "stretches Fe–O"}, {"frequency_cm-1": 671, "symmetry": "Eg", "relative_intensity": null, "raman_active": true, "kinetic_energy": "O 100%", "motion": "stretches Fe–O"}, {"frequency_cm-1": 694, "symmetry": "Eu", "relative_intensity": null, "raman_active": false, "kinetic_energy": "O 96%", "motion": "stretches Fe–O"}, {"frequency_cm-1": 704, "symmetry": "T1g", "relative_intensity": null, "raman_active": false, "kinetic_energy": "O 97%", "motion": "stretches Fe–O"}, {"frequency_cm-1": 706, "symmetry": "T2u", "relative_intensity": null, "raman_active": false, "kinetic_energy": "O 97%", "motion": "stretches Fe–O"}, {"frequency_cm-1": 709, "symmetry": "A2u", "relative_intensity": null, "raman_active": false, "kinetic_energy": "O 99%", "motion": "stretches Fe–O"}, {"frequency_cm-1": 712, "symmetry": "A1u", "relative_intensity": null, "raman_active": false, "kinetic_energy": "O 81%, Fe 19%", "motion": "stretches Fe–O"}, {"frequency_cm-1": 723, "symmetry": "A2g", "relative_intensity": null, "raman_active": false, "kinetic_energy": "O 86%", "motion": "stretches Fe–O"}, {"frequency_cm-1": 728, "symmetry": "A1g", "relative_intensity": null, "raman_active": true, "kinetic_energy": "O 100%", "motion": "stretches Fe–O"}, {"frequency_cm-1": 732, "symmetry": "T2g", "relative_intensity": null, "raman_active": true, "kinetic_energy": "O 86%", "motion": "stretches Fe–O"}]}, "measured": ["The measured highest Raman-active phonon that isn't an LO mode is 739 cm⁻¹, by polarised Raman scattering, on a single crystal (Olsson et al., arXiv:2103.09038, 2021).", "A measured frequency includes anharmonicity, which a harmonic one leaves out, and a mode that the measurement doesn't see can lie higher."], "ground_state": {"method": "r²SCAN+U", "program": "dft", "energy_above_hull_meV_per_atom": 0, "magnetic_order": "ferrimagnetic"}, "notes_on_the_results": {"notes": ["The second strongest line, at 590 cm⁻¹, is 95% as strong as the strongest, so a small error could make them change places.", "The Born charges, as means over directions and each element's atoms, are 3.89 for Y, 3.32 for Fe and −2.35 for O. A line's dipole needn't follow from the mean Born charges, since their principal values run from 2.55 to 4.07 for Fe and from −3.10 to −1.92 for O. A flat surface's strongest phonon polariton, at which the permittivity is −1, lies at 689 cm⁻¹, and most of its motion is that of lines of higher frequency than the one at 306 cm⁻¹."]}, "run_times": {"this_property": ["r²SCAN+U finite-difference Γ-point phonons with their ground state (80 atoms, 3×3×3 k-mesh, spin-polarised): 33 min on 16 vCPUs (Intel Xeon).", "r²SCAN+U single point with Berry-phase polarisation, 12 runs (80 atoms, 3×3×3 k-mesh, spin-polarised): 45 s to 4.8 min each on 16 vCPUs, summing to 38 min.", "HSE06 single point (80 atoms, 2×2×2 k-mesh, spin-polarised): 4.5 min on 16 vCPUs (Intel Xeon).", "HSE06 DFPT permittivity and Born charges with their ground state (80 atoms, 2×2×2 k-mesh, further k-points of its own for the field's response, spin-polarised): 30 min on 32 vCPUs (Intel Xeon).", "Together these used 36 vCPU-hours."]}}